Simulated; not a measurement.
{"material": "amorphous SiO₂/largely crystalline HfO₂ with an oxide layer of 75% Sn and 25% Lu", "family": "dipole layers between amorphous silica and largely crystalline hafnia", "design": {"dopant": "Lu", "codopant": "Sn", "share": 75}, "added_cations_1e14_per_cm2": {"Lu": 1.81, "Sn": 5.44}, "method": "Learned potentials made this structure. NEP89 quenched the two films, and PET-MAD relaxed them, and then, with every mass set to 25 u, melted the middle of the stack at 5000 K, held it at 3200 K for 4.5 ps, cooled it to 1400 K in 9 ps and then to 100 K, and relaxed it. r²SCAN at 500 eV (PAW, Γ point, dipole correction) then relaxed it for up to 12 steps, towards 0.12 eV/Å. Atoms tagged 0 stayed where the potentials put them, and those tagged 2 moved as one body. The undoped stacks' and crystalline oxides' values were calculated beforehand in the DFT code, with the same PAW files. A threshold shift is the vacuum step of a blank, which is the same stack with a layer of HfO₂, less this stack's.", "check_against_measurements": "This method missed its check: for six elements, differences between mean shifts were 0.32 V off, where 0.25 was allowed and predicting no change gives 0.44. That supports a large change's direction, and not its size. The other quantities are unchecked. No measured shift was compared for Lu. No measured shift was compared for Sn.", "limits": "There is no silicon channel, gate metal or fixed charge, and the layer was put at the interface by hand. The potentials have no explicit long-range electrostatics. PET-MAD's energies favour large dipoles more than r²SCAN's do, so it probably exaggerates differences between layers. The slab's free faces can set its gap. The melt's height is fixed by an assumed volume for each oxide, which the added thickness mostly repeats.", "note": "This is one small glass. Its step scatters from glass to glass by 0.6 to 1.2 V, depending on the layer, so only the mean of many is a prediction. A state's shares are as the DFT code divides it among the atoms, and another division would give other shares.", "zero_of_the_shifts": "The blank only adds HfO₂ to HfO₂, which should shift nothing, yet its vacuum step lies 0.26 ± 0.05 V from that of the stack with no layer, for an unknown cause. So the zero of these shifts is unsure by about that much, and those from the blank were mostly more negative than the measured ones. This layer's mean shift is negative from the blank and positive from the stack with no layer, so the calculation doesn't show which way it moves a threshold.", "threshold_shift_of_all_cells_V": {"mean": -0.09, "standard_error": 0.071, "cells": 122, "mean_from_the_stack_with_no_layer": 0.162}, "r2SCAN": {"vacuum_step_hafnia_less_silica_eV": -2.695, "slab_gap_eV": 3.055, "highest_filled_state_shares": {"Si": 0.03, "O": 0.96, "Hf": 0.0, "Sn": 0.0, "Lu": 0.0}, "lowest_empty_state_shares": {"Si": 0.02, "O": 0.6, "Hf": 0.07, "Sn": 0.3, "Lu": 0.01}, "threshold_shift_V": 1.322, "largest_force_left_eV_per_angstrom": 0.108, "dopants": {"Lu": {"effective_coordination_number": 5.89, "oxygen_bond_angstrom": 2.247, "share_of_its_oxygens_on_Si": 0.27, "share_of_its_oxygens_on_Hf": 0.64}, "Sn": {"effective_coordination_number": 4.9, "oxygen_bond_angstrom": 2.028, "share_of_its_oxygens_on_Si": 0.48, "share_of_its_oxygens_on_Hf": 0.48}}, "Si_O_Si_bridges": 41, "oxygens_on_one_Si": 14, "O_O_bonds": 0}, "structure_from_the_learned_potentials": {"cell_angstrom": [10.5, 10.5, 29.0], "elements": "Si Si Si O Si O Si O O O O Si Si Si Si O O Si O Si Si O O Si O Si O O Si O O Si O Si O Si Si O Si Si Si O O O O O O O O Si O O O O Si O O O O O O O O O O O O O O O O O O Hf Hf O O O O O O O O O Hf O O O O O O O O Hf O O O Hf O Hf O O Hf O Hf Hf Hf O O O Hf O O Hf Hf O O Hf O O Hf Hf O O O Hf Hf O O Hf Hf O Hf O O O O Hf Hf O O Hf O O O Sn O O Sn O O O O Lu Sn O O Sn Sn O O Lu O O Sn O O", "tags": "10111100011101110101110110100110100001000111000001010100100100000101011121111211211122212221211122121122112222222211222211212111121121211212122111111111111111111111111", "positions_angstrom": [[4.6, 8.496, 12.93], [4.583, 10.281, 6.04], [4.536, 6.511, 10.391], [2.91, 1.687, 12.618], [6.681, 8.34, 15.149], [8.315, 3.633, 9.988], [7.96, 3.932, 8.426], [3.571, 0.845, 5.282], [2.392, 4.998, 7.544], [9.703, 10.448, 11.973], [5.752, 7.097, 9.488], [8.584, 4.784, 11.1], [2.43, 1.911, 5.799], [6.307, 3.408, 12.506], [4.621, 3.381, 10.194], [3.051, 0.931, 9.906], [4.439, 0.126, 7.643], [2.447, 1.928, 11.091], [9.932, 1.533, 7.299], [0.78, 1.343, 14.975], [10.344, 0.776, 10.677], [4.512, 7.31, 11.8], [4.771, 2.489, 8.821], [0.004, 9.098, 11.403], [4.979, 4.945, 10.353], [3.667, 1.329, 8.445], [3.108, 6.584, 9.648], [2.744, 3.464, 5.371], [8.448, 7.494, 6.597], [3.17, 9.011, 13.423], [0.856, 10.014, 10.33], [3.612, 7.319, 6.327], [2.099, 4.346, 14.257], [7.721, 10.218, 5.859], [0.664, 5.128, 5.678], [2.115, 6.365, 8.376], [6.062, 6.389, 8.066], [4.972, 1.307, 14.937], [2.249, 4.91, 5.919], [8.604, 1.15, 8.152], [9.87, 1.815, 5.695], [3.058, 3.369, 10.644], [9.588, 8.206, 10.452], [8.661, 6.026, 10.018], [9.361, 3.34, 5.357], [0.924, 1.578, 5.23], [7.606, 2.42, 7.967], [9.434, 7.773, 7.875], [8.337, 8.736, 5.557], [9.718, 7.073, 9.33], [4.711, 6.505, 7.206], [7.523, 9.628, 14.443], [7.852, 10.403, 7.471], [2.281, 1.638, 15.384], [9.651, 4.77, 6.101], [9.295, 4.494, 7.674], [0.66, 6.377, 9.088], [6.132, 10.405, 5.513], [3.072, 6.178, 5.271], [9.927, 4.673, 11.986], [4.128, 8.732, 5.741], [7.008, 7.414, 7.291], [8.808, 6.131, 5.767], [6.715, 4.896, 8.055], [2.352, 7.602, 7.337], [5.454, 7.904, 14.217], [8.712, 0.802, 5.115], [0.697, 8.186, 12.483], [2.51, 1.845, 7.426], [9.116, 0.959, 9.655], [7.308, 4.655, 12.13], [0.81, 2.036, 10.937], [8.608, 1.608, 23.811], [2.983, 6.913, 19.652], [3.092, 10.104, 19.574], [6.214, 6.784, 18.416], [5.464, 9.793, 12.413], [8.578, 3.359, 21.857], [10.154, 8.336, 16.574], [9.42, 3.281, 18.196], [0.923, 8.594, 23.885], [7.515, 1.296, 16.247], [1.487, 3.343, 18.337], [1.218, 6.884, 18.459], [4.732, 5.097, 22.341], [8.612, 8.601, 23.821], [8.575, 10.348, 21.865], [9.548, 5.042, 20.257], [5.852, 3.35, 22.045], [3.362, 1.601, 23.823], [8.581, 6.859, 21.855], [7.193, 1.585, 19.668], [0.608, 6.853, 22.056], [0.383, 8.672, 18.573], [2.293, 1.525, 19.884], [7.143, 8.828, 19.461], [3.364, 8.592, 23.811], [7.322, 6.85, 23.437], [4.4, 5.18, 20.231], [9.988, 5.105, 22.342], [1.506, 10.333, 18.174], [6.309, 9.071, 16.554], [7.316, 3.354, 23.437], [3.329, 6.83, 21.863], [7.957, 6.798, 19.677], [0.527, 1.575, 18.527], [9.988, 8.6, 22.354], [3.322, 10.354, 21.866], [3.323, 3.341, 21.857], [3.362, 5.088, 23.817], [9.989, 1.602, 22.349], [0.921, 1.603, 23.88], [0.919, 5.102, 23.875], [7.32, 10.352, 23.445], [5.433, 4.882, 18.411], [4.761, 0.174, 18.429], [0.6, 3.352, 22.059], [2.073, 10.348, 23.455], [6.173, 8.598, 23.869], [0.601, 10.35, 22.071], [2.951, 3.495, 19.78], [2.588, 5.312, 16.103], [6.167, 5.101, 23.866], [2.541, 7.139, 15.431], [8.609, 5.109, 23.808], [8.178, 3.306, 19.826], [0.346, 5.073, 18.682], [7.741, 7.172, 15.406], [9.566, 8.521, 20.12], [2.072, 6.844, 23.448], [9.495, 6.483, 16.008], [9.426, 10.404, 18.199], [4.731, 1.602, 22.347], [3.465, 8.337, 18.144], [6.169, 1.607, 23.87], [4.506, 8.56, 20.291], [1.808, 5.154, 20.117], [4.74, 8.596, 22.344], [8.265, 10.426, 19.822], [5.847, 10.351, 22.061], [9.832, 1.599, 20.202], [2.072, 3.348, 23.446], [5.854, 6.846, 22.046], [1.81, 8.63, 20.138], [4.577, 3.014, 18.766], [3.563, 2.754, 14.253], [10.302, 1.58, 16.373], [4.002, 3.724, 16.054], [5.425, 8.695, 18.306], [5.06, 3.841, 13.422], [0.056, 2.368, 13.949], [7.02, 4.92, 19.85], [7.219, 2.209, 13.206], [9.074, 10.164, 16.024], [1.513, 8.306, 14.239], [6.782, 3.643, 17.393], [9.085, 6.338, 18.103], [6.29, 0.555, 13.668], [0.125, 4.402, 13.794], [9.009, 4.454, 15.199], [3.57, 5.626, 17.913], [5.348, 1.842, 17.045], [0.082, 6.449, 14.341], [5.684, 2.664, 11.19], [8.481, 2.992, 16.4], [0.463, 10.205, 14.751], [0.64, 5.162, 16.628]]}, "structure_after_r2SCAN": {"cell_angstrom": [10.5, 10.5, 29.0], "elements": "Si Si Si O Si O Si O O O O Si Si Si Si O O Si O Si Si O O Si O Si O O Si O O Si O Si O Si Si O Si Si Si O O O O O O O O Si O O O O Si O O O O O O O O O O O O O O O O O O Hf Hf O O O O O O O O O Hf O O O O O O O O Hf O O O Hf O Hf O O Hf O Hf Hf Hf O O O Hf O O Hf Hf O O Hf O O Hf Hf O O O Hf Hf O O Hf Hf O Hf O O O O Hf Hf O O Hf O O O Sn O O Sn O O O O Lu Sn O O Sn Sn O O Lu O O Sn O O", "tags": "10111100011101110101110110100110100001000111000001010100100100000101011121111211211122212221211122121122112222222211222211212111121121211212122111111111111111111111111", "positions_angstrom": [[4.572, 8.381, 12.91], [4.583, 10.281, 6.04], [4.547, 6.445, 10.373], [2.987, 1.447, 12.644], [6.663, 8.043, 15.017], [8.31, 3.586, 9.962], [7.96, 3.932, 8.426], [3.571, 0.845, 5.282], [2.392, 4.998, 7.544], [9.568, 10.438, 12.0], [5.761, 7.06, 9.499], [8.665, 4.707, 11.053], [2.43, 1.911, 5.799], [6.482, 3.239, 12.455], [4.689, 3.317, 10.228], [3.05, 0.858, 9.881], [4.439, 0.126, 7.643], [2.514, 1.784, 11.134], [9.932, 1.533, 7.299], [0.966, 1.115, 14.878], [10.348, 0.726, 10.736], [4.513, 7.229, 11.769], [4.771, 2.489, 8.821], [-0.145, 9.049, 11.503], [5.0, 4.887, 10.386], [3.667, 1.329, 8.445], [3.122, 6.519, 9.64], [2.744, 3.464, 5.371], [8.448, 7.494, 6.597], [3.094, 8.817, 13.342], [0.862, 9.924, 10.537], [3.612, 7.319, 6.327], [2.24, 4.023, 14.012], [7.721, 10.218, 5.859], [0.664, 5.128, 5.678], [2.115, 6.365, 8.376], [6.062, 6.389, 8.066], [5.068, 1.067, 14.964], [2.249, 4.91, 5.919], [8.604, 1.15, 8.152], [9.87, 1.815, 5.695], [3.164, 3.237, 10.795], [9.509, 8.22, 10.438], [8.708, 5.99, 10.038], [9.361, 3.34, 5.357], [0.924, 1.578, 5.23], [7.606, 2.42, 7.967], [9.434, 7.773, 7.875], [8.337, 8.736, 5.557], [9.716, 7.08, 9.329], [4.711, 6.505, 7.206], [7.578, 9.201, 14.242], [7.852, 10.403, 7.471], [2.383, 1.58, 15.408], [9.651, 4.77, 6.101], [9.295, 4.494, 7.674], [0.672, 6.416, 9.112], [6.132, 10.405, 5.513], [3.072, 6.178, 5.271], [10.083, 4.454, 11.768], [4.128, 8.732, 5.741], [7.008, 7.414, 7.291], [8.808, 6.131, 5.767], [6.715, 4.896, 8.055], [2.352, 7.602, 7.337], [5.378, 7.657, 14.161], [8.712, 0.802, 5.115], [0.326, 8.09, 12.671], [2.51, 1.845, 7.426], [9.188, 0.932, 9.642], [7.466, 4.525, 12.167], [0.87, 1.945, 11.024], [8.371, 0.944, 23.415], [2.8, 6.264, 19.335], [2.88, 9.472, 19.246], [6.014, 6.136, 17.916], [5.445, 9.708, 12.515], [8.34, 2.694, 21.461], [10.386, 7.835, 16.003], [9.292, 2.751, 17.838], [0.686, 7.93, 23.489], [7.666, 0.78, 15.68], [1.332, 2.757, 18.023], [1.086, 6.267, 18.085], [4.495, 4.432, 21.945], [8.374, 7.936, 23.425], [8.338, 9.683, 21.469], [9.296, 4.42, 19.848], [5.615, 2.685, 21.649], [3.125, 0.936, 23.427], [8.343, 6.194, 21.46], [7.07, 0.875, 18.972], [0.37, 6.188, 21.66], [0.238, 8.032, 18.202], [2.163, 0.932, 19.516], [6.949, 8.115, 19.18], [3.126, 7.927, 23.415], [7.084, 6.185, 23.041], [4.239, 4.51, 19.841], [9.751, 4.44, 21.946], [1.34, 9.725, 17.841], [6.219, 8.825, 16.407], [7.079, 2.69, 23.041], [3.091, 6.165, 21.467], [7.748, 6.109, 19.275], [0.423, 0.997, 18.236], [9.751, 7.935, 21.958], [3.085, 9.689, 21.47], [3.086, 2.676, 21.461], [3.124, 4.423, 23.421], [9.751, 0.937, 21.953], [0.684, 0.938, 23.484], [0.681, 4.438, 23.479], [7.082, 9.687, 23.049], [5.172, 4.224, 17.716], [4.64, -0.504, 18.36], [0.363, 2.687, 21.663], [1.835, 9.683, 23.059], [5.935, 7.933, 23.473], [0.364, 9.685, 21.675], [2.845, 2.937, 19.366], [2.455, 5.03, 15.814], [5.93, 4.436, 23.47], [2.605, 6.854, 15.262], [8.371, 4.444, 23.412], [7.952, 2.698, 19.352], [0.2, 4.466, 18.345], [7.701, 6.859, 15.296], [9.414, 7.944, 19.766], [1.834, 6.179, 23.052], [9.45, 5.986, 15.642], [9.268, 9.675, 17.747], [4.494, 0.937, 21.951], [3.288, 7.744, 17.792], [5.932, 0.942, 23.474], [4.292, 7.826, 19.933], [1.592, 4.523, 19.83], [4.502, 7.931, 21.948], [8.139, 9.706, 19.393], [5.61, 9.686, 21.665], [9.607, 0.92, 19.808], [1.835, 2.683, 23.05], [5.616, 6.182, 21.65], [1.598, 7.995, 19.778], [4.474, 2.364, 18.3], [3.761, 2.53, 14.208], [10.33, 1.166, 16.16], [4.201, 3.85, 15.839], [5.245, 8.031, 18.007], [5.238, 3.604, 13.394], [0.162, 2.06, 13.834], [6.806, 4.284, 19.336], [7.367, 2.01, 13.141], [9.291, 9.707, 15.572], [1.506, 8.061, 14.217], [6.783, 2.969, 17.048], [9.021, 5.939, 17.735], [6.477, 0.364, 13.728], [0.266, 4.02, 13.523], [8.917, 4.067, 14.828], [3.23, 4.962, 17.734], [5.648, 0.94, 17.099], [0.215, 5.954, 14.112], [5.845, 2.589, 11.107], [8.471, 2.547, 15.957], [0.757, 10.001, 14.604], [0.508, 4.585, 16.303]]}, "run_times": ["melt and quench of 2 cells with the learned potential PET-MAD, 64 runs (167 atoms): 2,305 to 6,877 s each on 4 vCPUs (AMD EPYC, Intel Xeon).", "r²SCAN relaxation, 128 runs (167 atoms): 154 to 1,148 s each on 16 vCPUs (AMD EPYC, Intel Xeon).", "HSE06 single point, 4 runs (167 atoms): 559 to 958 s each on 16 vCPUs (AMD EPYC, Intel Xeon)."]}